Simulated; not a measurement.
{"formula": "Zn4TeSe3", "space_group": "R3m", "property": "point defect", "of": {"defect": "Te on Se's site", "site": ["Se", "3a", 0, 0, 0.061]}, "method": {"name": "r²SCAN+rVV10 supercell at one k-point, searched from several starting structures in PBEsol, corrected for its size, and set against HSE06's band edges", "program": "VASP 6.6.1, with our DFT code for the band edges and the permittivity, and pydefect 0.10.1 for the correction", "known_error": "This sort of defect wasn't checked systematically, but donors' levels deeper than 0.1 eV were 0.4 eV from measured ones on average, and anion vacancies' 0.6 eV; formation energies were 0.5 eV off for Schottky and Frenkel pairs, nearly all in halides, and a like calculation of neutral oxygen vacancies was 0.8 eV off."}, "notes": ["Charges from +2 to −2 were calculated, in a supercell of 56 atoms whose images lie 10.8 Å apart. There, at one mean-value k-point, away from Γ, VASP relaxed 15 defect structures with PBEsol, and then, with r²SCAN+rVV10, the best at each charge that the defect held. A relaxation stops, often at its first step in the second functional, once it is predicted to gain under 4 meV more in the first or 8 meV in the second, and that gain is counted. One that runs out of steps may have up to 50 meV left. The size correction (after Kumagai and Oba) uses a static permittivity of 9.6 to 9.8 by axis. Of three sites it is on the one that is lowest at a charge of 0, by 0.00 and 0.02 eV in PBEsol. Its other charges were started only there, and on another site its levels may differ.", "An electron that might trap itself beside it wasn't sought. Only the nearest neighbours are listed, so longer bonds may be left out.", "The remaining notes are on the crystal's structure and ground state.", "Without spin–orbit coupling, a narrow gap in r²SCAN+rVV10 of a compound of Sb, Te, Hg or Tl can be too wide as well as too narrow.", "With spin–orbit coupling a gap in r²SCAN+rVV10 is usually too narrow, so it needn't be nearer the real one than the gap without."], "structure": {"cell": {"a": 4.07, "c": 39.843}, "sites": [["Zn", "3a", 0, 0, 0], ["Zn", "3a", 0, 0, 0.2418], ["Zn", "3a", 0, 0, 0.4943], ["Zn", "3a", 0, 0, 0.7469], ["Te", "3a", 0, 0, 0.3077], ["Se", "3a", 0, 0, 0.061], ["Se", "3a", 0, 0, 0.5557], ["Se", "3a", 0, 0, 0.8083]], "relaxed_in": "r²SCAN+rVV10", "starting_structure": "a calculated one from the Alexandria database"}, "values": {"host_band_gap_eV": 1.52, "stable_charges": [0], "transition_levels": [], "formation_energy_with_fermi_level_at_valence_band_top_eV": {"0": 0.03}, "formation_energy_with_fermi_level_in_mid_gap_eV": 0.03, "growth_for_these_energies": {"favours_the_defect": "most", "chemical_potentials_from_elements_at_0_K_eV": {"Te": 0.0, "Se": -0.59}, "in_equilibrium_with": ["the phases into which the crystal would decompose, in its place", "solid ZnTe from the Materials Project"]}}, "ground_state": {"method": "r²SCAN+rVV10", "program": "our DFT code", "energy_above_hull_meV_per_atom": 23, "magnetic_order": "none"}, "notes_on_the_results": {"notes": ["Aligned by the mean electrostatic potential, HSE06's valence-band top lies 0.25 eV below r²SCAN+rVV10's, and its conduction-band bottom 0.27 eV above r²SCAN+rVV10's, whose gap is 1.00 eV with the supercell's settings. These values leave out spin–orbit coupling, which narrows the ground state's gap by 0.27 eV. Unless it is said below, a deep level stays put while those edges move, so its depth changes by that edge's shift.", "The defect is neutral at every Fermi level, with no level in the gap.", "At a charge of 0, it has 4 Zn at 2.57 to 2.60 Å, where Se had 4 Zn at 2.43 to 2.47 Å.", "These energies put the crystal 23 meV per atom above its competing phases of other formulas, which is within the functional's error, so it is taken as level with them, which narrows the chemical potentials' range or fixes them."]}, "run_times": {"this_property": ["Our DFT code, r²SCAN single point, 2 runs (8 atoms): 8 s (64 k-points) and 9 s (256 k-points) on 4 vCPUs.", "Our DFT code, r²SCAN single point with band energies, 3 runs (8 atoms): from 7 s (64 k-points, bands at 3 k-points) to 22 s (64 k-points, bands at 48 k-points) on 4 vCPUs, summing to 36 s.", "Our DFT code, HSE06 single point (8 atoms, 100 k-points): 50 s on 16 vCPUs (AMD EPYC).", "Our DFT code, r²SCAN DFPT Γ-point phonons, permittivity and Born charges with their ground state (8 atoms, 128 k-points, 432-point k-mesh for the density and further k-points of its own for the field's response): 63 s on 16 vCPUs (AMD EPYC).", "pydefect, finite-size charge corrections, 12 runs: 2 to 4 s each on 4 vCPUs (AMD EPYC), summing to 31 s.", "Its runs, timed or not, include those on the perfect crystal, and any on an element, but not those behind its hull of competing phases."]}}